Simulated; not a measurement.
{"formula": "GaAl3N4", "space_group": "Pm", "property": "point defect", "of": {"defect": "interstitial Al"}, "method": {"name": "r²SCAN supercell at one k-point, searched from several starting structures in PBEsol, corrected for its size, and set against HSE06's band edges", "program": "VASP 6.6.1, with our DFT code for the band edges and the permittivity, and pydefect 0.10.1 for the correction", "known_error": "This sort of defect wasn't checked systematically, but donors' levels deeper than 0.1 eV were 0.4 eV from measured ones on average, and anion vacancies' 0.6 eV; formation energies were 0.5 eV off for Schottky and Frenkel pairs, nearly all in halides, and a like calculation of neutral oxygen vacancies was 0.8 eV off."}, "notes": ["Charges from +3 to −3 were calculated, in a supercell of 64 atoms whose images lie 9.7 Å apart. There, at one mean-value k-point, away from Γ, VASP relaxed 17 defect structures with PBEsol, and then, with r²SCAN, the best at each charge that the defect held. A relaxation stops, often at its first step in the second functional, once it is predicted to gain under 4 meV more in the first or 8 meV in the second, and that gain is counted. One that runs out of steps may have up to 50 meV left. The size correction (after Kumagai and Oba) uses a static permittivity of 8.1 to 9.4 by axis.", "The remaining notes are on the crystal's structure and ground state.", "The gap in r²SCAN is typically 20 to 30% too narrow, by our tests."], "caution": "Some of these results are doubtful; see the notes after them.", "values": {"host_band_gap_eV": 4.93, "stable_charges": [3, 1, 0, -1], "transition_levels": [{"charges": "+3/+1", "above_valence_band_eV": 3.46, "below_conduction_band_eV": 1.47}, {"charges": "+1/0", "above_valence_band_eV": 4.0, "below_conduction_band_eV": 0.93}, {"charges": "0/-1", "above_valence_band_eV": 4.62, "below_conduction_band_eV": 0.31}], "formation_energy_with_fermi_level_at_valence_band_top_eV": {"+3": -0.18, "+2": 3.43, "+1": 6.73, "0": 10.72, "-1": 15.35, "-2": 20.86}, "formation_energy_with_fermi_level_in_mid_gap_eV": 7.21, "growth_for_these_energies": {"favours_the_defect": "most", "chemical_potentials_from_elements_at_0_K_eV": {"Al": -1.96}, "in_equilibrium_with": ["elemental Ga", "solid AlN from the Materials Project"]}, "opposite_growth": {"chemical_potentials_from_elements_at_0_K_eV": {"Al": -2.23}, "in_equilibrium_with": ["N₂ gas at 1000 K and 1 bar", "solid GaN from the Materials Project"], "adds_to_formation_energy_eV": 0.28}, "unpaired_electrons": {"+3": 0, "+1": 0, "0": 1, "-1": 0}, "capture_of_a_carrier": {"charge_before": 1, "captures": "hole", "zero_phonon_line_eV": 3.29, "relaxation_energy_eV": 1.27, "mean_phonon_energy_meV": 66, "huang_rhys_factor": 19.2, "classical_barrier_to_nonradiative_capture_eV": 0.81, "emission_peak_if_radiative_eV": 2.03, "emission_width_at_300_K_eV": 0.73}}, "structure": {"cell": {"a": 5.038, "b": 3.125, "c": 5.411, "beta": 90.04}, "sites": [["Ga", "1a", 0, 0, 0], ["Al", "1a", 0.4985, 0, 0.3346], ["Al", "1b", 0.4988, 0.5, 0.8313], ["Al", "1b", 0.9992, 0.5, 0.4989], ["N", "1a", 0.3888, 0, 0.9999], ["N", "1a", 0.8761, 0, 0.3403], ["N", "1b", 0.3768, 0.5, 0.4991], ["N", "1b", 0.8741, 0.5, 0.8255]], "relaxed_in": "r²SCAN", "starting_structure": "a calculated one from the Materials Project"}, "ground_state": {"method": "r²SCAN", "program": "our DFT code", "energy_above_hull_meV_per_atom": 4, "magnetic_order": "none"}, "notes_on_the_results": {"notes": ["Aligned by the mean electrostatic potential, HSE06's valence-band top lies 0.64 eV below r²SCAN's, and its conduction-band bottom 0.13 eV above r²SCAN's, whose gap is 4.16 eV with the supercell's settings. Unless it is said below, a deep level stays put while those edges move, so its depth changes by that edge's shift.", "The level (+3/+1) takes more than one electron at once (negative U), and there the charge +2 lies 0.16 eV higher.", "At a charge of +3, it has 6 N at 1.91 to 2.30 Å. At a charge of +1, it has 3 N at 1.84 to 1.94 Å, and one N atom has moved 0.8 Å off its site. At a charge of 0, with one unpaired electron and 56% of the atoms' spin on two Ga and one N, it has 3 N at 1.90 to 2.01 Å. At a charge of −1, it has 3 N at 1.91 to 2.08 Å and 1 Ga at 2.33 Å, and one N atom has moved 0.8 Å off its site.", "These energies put the crystal 4 meV per atom above its competing phases of other formulas, which is within the functional's error, so it is taken as level with them, which narrows the chemical potentials' range or fixes them. From its element at 0 K, whatever else that would form, it costs 1.96 eV less.", "At a charge of +1 the defect can capture a hole from the valence-band top, which frees 3.29 eV. The atoms then move, by 3.1 amu^½ Å in mass-weighted distance, and give 1.27 eV to phonons, so the emission peaks at 2.03 eV. Of that relaxation, 0.26 eV is the correction for the cell's size, mostly for the ions' polarisation beyond it. The motion and its forces are only those within the cell. By the forces that set off that motion, the phonons' mean energy is 66 meV, and so the Huang–Rhys factor is 19. That makes the band 0.68 eV wide at half its height in the cold, and 0.73 eV at 300 K. The two states' parabolas cross 0.81 eV up, which is the classical barrier to capture without light. Any error in HSE06's gap passes into these energies. This capture is at the level (+2/+1), 3.29 eV above the valence-band top and 1.64 eV below the conduction-band bottom. That isn't among the levels above, since the state at a charge of +2 misses being stable by 0.16 eV where it comes nearest. In that state, with one unpaired electron and 64% of the atoms' spin on one Al and two N, it has 3 N at 1.80 to 1.92 Å, and one Al atom has moved 0.8 Å away from it. Stiff modes rule the phonons' mean energy, so the Huang–Rhys factor is a lower bound. In our tests in GaN, this method's emission peaks were 0.15 to 0.9 eV too low.", "With the Fermi level at the valence-band top, the formation energy is 27.12 eV at a charge of −3. By these runs that charge is never stable, and in a larger cell the defect may not keep it.", "N₂ is taken as no richer than at 1000 K and 1 bar, and all else is at 0 K. With the Fermi level less than 0.06 eV above the valence-band top its energy is below zero, so it would form until it had pushed the Fermi level back.", "The size correction reaches 3.0 eV, so the energy at a charge of +3 and +2 is less sure. Each charge's spin was chosen in PBEsol, at a k-point that splits degenerate levels, so a higher one may be the true one. Only its likeliest places were calculated, so a lower one may have been missed. Only the nearest neighbours are listed, so longer bonds may be left out. HSE06 often makes so wide a gap too narrow, by a few tenths of an eV or, in the widest, by over 2 eV, so levels may lie further from one edge or both than is given, and one just inside the true gap may be missed. The edges' error also passes into the formation energies of charged states, and of those with a shallow or localised carrier.", "Another form of this crystal is 3 meV per atom lower, so this one may be unstable to a distortion that this supercell can't hold."]}, "run_times": {"this_property": ["Our DFT code, r²SCAN single point (8 atoms, 108 k-points): 5 s on 4 vCPUs (AMD EPYC 9R45).", "Our DFT code, HSE06 single point with band energies (8 atoms, 72 k-points, bands at 2 k-points): 32 s on 16 vCPUs (Intel Xeon).", "Our DFT code, r²SCAN single point with band energies (8 atoms, 216 k-points, bands at 4 k-points): 9 s on 4 vCPUs (Intel Xeon Platinum 8375C).", "Our DFT code, r²SCAN DFPT Γ-point phonons, permittivity and Born charges with their ground state (8 atoms, 108 k-points, further k-points of its own for the field's response): 11 s on 16 vCPUs (Intel Xeon).", "pydefect, finite-size charge corrections, 23 runs: 2 s each on 4 vCPUs (Intel Xeon), summing to 46 s.", "Its runs, timed or not, include those on the perfect crystal, and any on an element, but not those behind its hull of competing phases."]}}